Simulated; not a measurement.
{"formula": "Cr3Sb(PO4)4", "space_group": "Pm", "property": "electric field gradients and quadrupole couplings", "method": {"name": "r²SCAN+U (U = 1 eV on Cr)", "program": "dft", "known_error": "In our tests on 74 crystals, none a known magnet or with a U, 83 quadrupole couplings lay typically 10% from the measured ones, but small ones can be far off, and in four salts with nearly degenerate d orbitals Fe's Mössbauer splittings were mostly 1.6 to 3 times too large."}, "notes": ["The gradients are for atoms at rest. Vzz is the tensor's principal value of largest size. A coupling is the size of eQVzz/h, for the isotope's tabulated quadrupole moment Q (Stone, IAEA, INDC(NDS)-0833, 2021). A site's number counts its element's sites in the structure's order.", "Spin–orbit coupling is left out, which can move the gradients at and beside Sb. In our tests it moved some heavy elements' by next to nothing, and Bi's in Bi₂Se₃ by over half.", "The gradients are those of the magnetic state, whose order, uneven filling of the orbitals or slight distortion can give a site a gradient or an asymmetry that the structure's symmetry forbids. Where it makes a site's atoms differ, the largest is given. An NQR line leaves out the hyperfine field of that order, which would split it.", "The remaining notes are on the crystal's structure and ground state.", "In our tests on oxides, the gap in r²SCAN with a U missed measured ones by 0.5 eV on average, and was about as often too wide as too narrow.", "r²SCAN+U can choose the wrong magnetic order, or give one to a crystal that really has none."], "caution": "Some of these results are doubtful; see the notes after them.", "values": {"sites": {"Cr1": {"Vzz_1e21_V_per_m2": -3.41, "asymmetry": 0.04, "isotope": "53Cr", "quadrupole_coupling_size_MHz": 12.4, "highest_NQR_line_MHz": 6.19}, "Cr2": {"Vzz_1e21_V_per_m2": -1.55, "asymmetry": 0.39, "isotope": "53Cr", "quadrupole_coupling_size_MHz": 5.6, "highest_NQR_line_MHz": 2.87}, "Cr3": {"Vzz_1e21_V_per_m2": -6.9, "asymmetry": 0.18, "isotope": "53Cr", "quadrupole_coupling_size_MHz": 25.0, "highest_NQR_line_MHz": 12.6}, "Sb": {"Vzz_1e21_V_per_m2": -11.4, "asymmetry": 0.26, "Vzz_axis": "towards a neighbouring O", "isotope": "121Sb", "quadrupole_coupling_size_MHz": 150, "highest_NQR_line_MHz": 44.3}, "P1": {"Vzz_1e21_V_per_m2": 2.62, "asymmetry": 0.87}, "P2": {"Vzz_1e21_V_per_m2": 3.13, "asymmetry": 0.88}, "P3": {"Vzz_1e21_V_per_m2": -3.99, "asymmetry": 0.6}, "P4": {"Vzz_1e21_V_per_m2": -2.51, "asymmetry": 0.62}, "O1": {"Vzz_1e21_V_per_m2": 10.8, "asymmetry": 0.22, "isotope": "17O", "quadrupole_coupling_size_MHz": 6.68, "highest_NQR_line_MHz": 1.98}, "O2": {"Vzz_1e21_V_per_m2": 10.5, "asymmetry": 0.19, "isotope": "17O", "quadrupole_coupling_size_MHz": 6.52, "highest_NQR_line_MHz": 1.94}, "O3": {"Vzz_1e21_V_per_m2": 10.6, "asymmetry": 0.19, "isotope": "17O", "quadrupole_coupling_size_MHz": 6.57, "highest_NQR_line_MHz": 1.96}, "O4": {"Vzz_1e21_V_per_m2": 10.8, "asymmetry": 0.06, "isotope": "17O", "quadrupole_coupling_size_MHz": 6.69, "highest_NQR_line_MHz": 2.01}, "O5": {"Vzz_1e21_V_per_m2": 7.88, "asymmetry": 0.2, "isotope": "17O", "quadrupole_coupling_size_MHz": 4.88, "highest_NQR_line_MHz": 1.45}, "O6": {"Vzz_1e21_V_per_m2": 9.36, "asymmetry": 0.34, "isotope": "17O", "quadrupole_coupling_size_MHz": 5.8, "highest_NQR_line_MHz": 1.7}, "O7": {"Vzz_1e21_V_per_m2": 9.37, "asymmetry": 0.44, "isotope": "17O", "quadrupole_coupling_size_MHz": 5.8, "highest_NQR_line_MHz": 1.68}, "O8": {"Vzz_1e21_V_per_m2": 9.75, "asymmetry": 0.23, "isotope": "17O", "quadrupole_coupling_size_MHz": 6.03, "highest_NQR_line_MHz": 1.79}, "O9": {"Vzz_1e21_V_per_m2": -10.2, "asymmetry": 0.51, "isotope": "17O", "quadrupole_coupling_size_MHz": 6.3, "highest_NQR_line_MHz": 1.81}, "O10": {"Vzz_1e21_V_per_m2": 8.83, "asymmetry": 0.82, "isotope": "17O", "quadrupole_coupling_size_MHz": 5.47, "highest_NQR_line_MHz": 1.49}, "O11": {"Vzz_1e21_V_per_m2": -8.15, "asymmetry": 0.82, "isotope": "17O", "quadrupole_coupling_size_MHz": 5.04, "highest_NQR_line_MHz": 1.37}, "O12": {"Vzz_1e21_V_per_m2": -9.65, "asymmetry": 0.69, "isotope": "17O", "quadrupole_coupling_size_MHz": 5.97, "highest_NQR_line_MHz": 1.66}}}, "structure": {"cell": {"a": 4.802, "b": 5.753, "c": 9.992, "beta": 90.65}, "sites": [["Cr", "1a", 0, 0, 0], ["Cr", "1a", 0.3673, 0, 0.4823], ["Cr", "1b", 0.508, 0.5, 0.0367], ["Sb", "1b", 0.8766, 0.5, 0.5391], ["P", "1a", 0.5616, 0, 0.1764], ["P", "1a", 0.7846, 0, 0.6743], ["P", "1b", 0.0702, 0.5, 0.8678], ["P", "1b", 0.3295, 0.5, 0.3355], ["O", "1a", 0.0783, 0, 0.6204], ["O", "1a", 0.2498, 0, 0.1517], ["O", "1a", 0.6214, 0, 0.326], ["O", "1a", 0.7806, 0, 0.8248], ["O", "1b", 0.1538, 0.5, 0.7245], ["O", "1b", 0.2647, 0.5, 0.1878], ["O", "1b", 0.6419, 0.5, 0.3604], ["O", "1b", 0.7575, 0.5, 0.8859], ["O", "2c", 0.2153, 0.2901, 0.9437], ["O", "2c", 0.1904, 0.2873, 0.4061], ["O", "2c", 0.609, 0.2021, 0.6062], ["O", "2c", 0.7133, 0.2059, 0.101]], "relaxed_in": "r²SCAN+U (U = 1 eV on Cr)", "starting_structure": "a calculated one from the Materials Project"}, "ground_state": {"method": "r²SCAN+U", "program": "dft", "energy_above_hull_meV_per_atom": 91, "magnetic_order": "ferromagnetic", "kind_of_order_is_decided_in_this_method": false}, "notes_on_the_results": {"notes": ["By Löwdin's projections, Sb's p orbital along the axis of Vzz holds 0.53 electrons, and the two across it 0.48 each on average. These counts move charge from anions to cations, so they compare only between sites with like neighbours, and to about 0.03 electron. In our tests an imbalance of under 0.2 electron followed the gradient poorly.", "Where the asymmetry is near 1, Vzz's sign and axis say little.", "The remaining notes are on the crystal's structure and ground state.", "The magnetic order is undecided, since the lowest states are too close to rank with confidence.", "The gap depends on the order: in r²SCAN+U and on the same k-points, another state, with opposed spins and no net moment, has a gap that is 0.12 eV wider."]}, "run_times": {"this_property": ["r²SCAN+U single point with electric field gradients (24 atoms, 144 k-points, spin-polarised): 51 s on 16 vCPUs (AMD EPYC).", "r²SCAN+U single point (24 atoms, 144 k-points, spin-polarised): 75 s on 16 vCPUs (AMD EPYC).", "Together these used 34 vCPU-minutes."]}}